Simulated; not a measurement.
{"conductor": "Al (fcc)", "boundary": "Σ3 (112)[1-10] symmetric tilt boundary", "disorientation_deg": 60.0, "guest": "Ti", "series": ["The resistance that guests add to the Σ3 (112)[1-10] symmetric tilt boundary of Al (fcc)", "The resistance that Ti adds to conductors' grain boundaries"], "method": "Landauer transmission at zero bias between two semi-infinite perfect crystals, from plane-wave PAW DFT in our DFT code, in r²SCAN, PBEsol and LAK (the meta-GGA of Lebeda, Aschebrock and Kümmel), all on one structure. The junction's potential comes from a slab of 60 atoms, with about 15 Å or more of each crystal, k-points that span 38 Å or more, a Gaussian smearing of 0.1 eV and no search for lower electronic states. Each crystal's potential comes from a bulk run of its own. The plane waves fade out smoothly around 360 eV in r²SCAN, 330 eV in PBEsol and 570 eV in LAK. The conductance per area, G, is averaged over the electrons' energies at 300 K, with the atoms at rest, and is summed over 1,262 inequivalent k-points in r²SCAN, which the program refined. With G₁ and G₂ the perfect crystals' ballistic conductances, the specific resistance is 1/G − (1/G₁ + 1/G₂)/2, a formula that takes the arriving electrons' directions to be randomised. 1 fΩ m² is 10⁻¹⁵ Ω m². Those sizes and methods are of the cell with 5.12 guests per nm². The clean boundary has the same cutoffs, in its own repeat.", "structure_found_by": "The clean boundary is flat, ordered and at 0 K. 2,424 trials on interatomic potentials, ranked by the learned potential PET-MAD, proposed its forms. r²SCAN relaxed the best in a periodic bicrystal, whose boundaries are about 13 Å apart, and this is the lowest that ended soundly, or the simplest that ties with it. It was then set between two perfect crystals at r²SCAN's lattice, which were held at the offset of that bicrystal's grains, and r²SCAN relaxed the 20 Å between them again, in a slab with about 7 Å or more of each. At 1.28 guests per nm², a learned potential proposed the guest's sites, r²SCAN relaxed 7 of them, and the lowest sound one was taken. Each denser cell starts from that site in a smaller repeat, with no new search, so it needn't be the lowest form at its coverage, and whether it would form wasn't calculated. Every cell was relaxed as a bicrystal with guests at one of its two boundaries, whose grains could part and slide, and then between perfect crystals as the clean one was. The guests are an ordered array, and not a random one. The dilute guest had no moment over 0.1 μB, so no cell has spin.", "tests": "On 15 ordered grain boundaries in 11 conductors, 25 Å of each crystal in the slab changed the resistance by at most 0.5%. Relaxing a region about 10 Å thicker around each of those boundaries changed its resistance by at most 2%. As a second code, SIESTA with TBtrans repeated 200 of our smaller ordered boundaries in PBEsol, on the same structures and by the same formula. Of those, 95 had a guest, and 183 were drawn at random. It gave no result on 2 more. Our DFT code's whole resistance differed from SIESTA's by a median 1.3%, and by at most 20%. In seven null tests, in which the guest was the host's own atom in a shaken supercell, the resistance came within 1.5% of the clean boundary's, and our margin for a real change is twice that. Without the refined run, what the guests add in the main method moved by a median 0.2% of the clean boundary's resistance, and by at most 3%, in 51 cells of 19 cases. A null test at copper's coherent twin was then 3.6% off, so without that run the margin is 7% at a boundary that reflects under a tenth.", "lab_check": "We found no usable measurement of what a known amount of an impurity adds to a boundary's resistance. On elemental metals' clean boundaries this method missed its lab check, as in earlier studies, since real polycrystals resisted up to several times as much.", "the_dilute_site": {"about": "In r²SCAN, PBEsol and RPBE, on r²SCAN's structures, scaled to each method's lattice, at a fixed length and at 0 K. A negative energy favours the boundary over the guest's lowest site in the bulk. In 20 tests, twice the area moved such an energy by about 0.04 eV on average (3 to 6% of the mean size), and by 0.2 eV at most. The lab check above isn't of these energies.", "sort": "in place of Al", "distance_from_the_boundary's_plane_A": 3.07}, "by_coverage": [{"guests_per_nm2": 1.28, "guests'_spacing_along_their_rows_and_between_those_A": [8.9, 8.7], "doubts": ["Some of these results are doubtful; see the notes after them."], "results": {"r²SCAN": {"specific_resistance_fOhm_m2": 0.481, "conductance_per_fOhm_m2": 0.8428, "perfect_crystal's_ballistic_conductance_per_fOhm_m2": 1.42, "percent_of_channels_reflected": 40.5, "program's_estimate_of_the_k_sum's_error_in_the_conductance_percent": 0.8}, "PBEsol": {"specific_resistance_fOhm_m2": 0.432, "conductance_per_fOhm_m2": 0.9083, "perfect_crystal's_ballistic_conductance_per_fOhm_m2": 1.49, "percent_of_channels_reflected": 39.2, "program's_estimate_of_the_k_sum's_error_in_the_conductance_percent": 0.8}, "LAK": {"specific_resistance_fOhm_m2": 0.493, "conductance_per_fOhm_m2": 0.8249, "perfect_crystal's_ballistic_conductance_per_fOhm_m2": 1.39, "percent_of_channels_reflected": 40.7, "program's_estimate_of_the_k_sum's_error_in_the_conductance_percent": 0.8}}, "clean_boundary's_specific_resistance_fOhm_m2": {"r²SCAN": 0.339, "PBEsol": 0.296, "LAK": 0.351}, "added_resistance_fOhm_m2": {"r²SCAN": 0.142, "PBEsol": 0.136, "LAK": 0.142}, "added_as_percent_of_the_clean": {"r²SCAN": 42, "PBEsol": 46, "LAK": 41}, "agreement": "All 3 methods with a value have it raise the resistance, by 41% to 46%.", "in_r²SCAN": {"guest's_neighbours_within_1.25_times_its_shortest_bonds_A": {"Al": [2.72, 2.79, 2.79, 2.8, 2.81, 2.81, 2.81, 2.81, 2.84, 2.84, 2.85, 2.85]}, "widening_over_the_clean_boundary_A": -0.17, "grains'_slide_from_the_start_A": 0.18, "largest_change_in_a_distance_under_3.5_A_from_the_start_A": 1.16, "guest's_Bader_charge_e": "left out, as the program doubted its basins"}, "notes_on_the_results": {"doubts": ["From its start at the searched site the grains slid by 0.2 Å, and neighbours' distances changed by up to 1.2 Å. So the boundary has changed its form, and the added resistance includes that.", "In r²SCAN and PBEsol and LAK this cell or the clean one lacks the second, refined self-consistent run, so their difference is less sure.", "In the transmission's longer slab r²SCAN leaves a force of 0.12 eV/Å on a relaxed atom."]}}, {"guests_per_nm2": 2.56, "guests'_spacing_along_their_rows_and_between_those_A": [5.6, 6.9], "doubts": ["Some of these results are doubtful; see the notes after them."], "results": {"r²SCAN": {"specific_resistance_fOhm_m2": 0.63, "conductance_per_fOhm_m2": 0.748, "perfect_crystal's_ballistic_conductance_per_fOhm_m2": 1.41, "percent_of_channels_reflected": 47.1, "program's_estimate_of_the_k_sum's_error_in_the_conductance_percent": 0.7}, "PBEsol": {"specific_resistance_fOhm_m2": 0.574, "conductance_per_fOhm_m2": 0.8045, "perfect_crystal's_ballistic_conductance_per_fOhm_m2": 1.5, "percent_of_channels_reflected": 46.2, "program's_estimate_of_the_k_sum's_error_in_the_conductance_percent": 0.8}, "LAK": {"specific_resistance_fOhm_m2": 0.642, "conductance_per_fOhm_m2": 0.7336, "perfect_crystal's_ballistic_conductance_per_fOhm_m2": 1.39, "percent_of_channels_reflected": 47.1, "program's_estimate_of_the_k_sum's_error_in_the_conductance_percent": 0.7}}, "clean_boundary's_specific_resistance_fOhm_m2": {"r²SCAN": 0.339, "PBEsol": 0.296, "LAK": 0.351}, "added_resistance_fOhm_m2": {"r²SCAN": 0.291, "PBEsol": 0.279, "LAK": 0.291}, "added_as_percent_of_the_clean": {"r²SCAN": 86, "PBEsol": 94, "LAK": 83}, "agreement": "All 3 methods with a value have it raise the resistance, by 83% to 94%.", "in_r²SCAN": {"guest's_neighbours_within_1.25_times_its_shortest_bonds_A": {"Al": [2.75, 2.8, 2.8, 2.83, 2.83, 2.83, 2.83, 2.84, 2.84, 2.84, 2.86, 2.86]}, "widening_over_the_clean_boundary_A": -0.17, "grains'_slide_from_the_start_A": 0.16, "largest_change_in_a_distance_under_3.5_A_from_the_start_A": 1.17, "guest's_Bader_charge_e": "left out, as the program doubted its basins"}, "notes_on_the_results": {"doubts": ["From its start at the searched site the grains slid by 0.2 Å, and neighbours' distances changed by up to 1.2 Å. So the boundary has changed its form, and the added resistance includes that.", "In r²SCAN and PBEsol and LAK this cell or the clean one lacks the second, refined self-consistent run, so their difference is less sure.", "In the transmission's longer slab r²SCAN leaves a force of 0.13 eV/Å on a relaxed atom."]}}, {"guests_per_nm2": 5.12, "guests'_spacing_along_their_rows_and_between_those_A": [2.8, 6.9], "doubts": ["Some of these results are doubtful; see the notes after them."], "results": {"r²SCAN": {"specific_resistance_fOhm_m2": 0.911, "conductance_per_fOhm_m2": 0.6178, "perfect_crystal's_ballistic_conductance_per_fOhm_m2": 1.41, "percent_of_channels_reflected": 56.3, "program's_estimate_of_the_k_sum's_error_in_the_conductance_percent": 0.8}, "PBEsol": {"specific_resistance_fOhm_m2": 0.846, "conductance_per_fOhm_m2": 0.6602, "perfect_crystal's_ballistic_conductance_per_fOhm_m2": 1.5, "percent_of_channels_reflected": 55.8, "program's_estimate_of_the_k_sum's_error_in_the_conductance_percent": 0.8}, "LAK": {"specific_resistance_fOhm_m2": 0.927, "conductance_per_fOhm_m2": 0.6064, "perfect_crystal's_ballistic_conductance_per_fOhm_m2": 1.39, "percent_of_channels_reflected": 56.2, "program's_estimate_of_the_k_sum's_error_in_the_conductance_percent": 0.8}}, "clean_boundary's_specific_resistance_fOhm_m2": {"r²SCAN": 0.339, "PBEsol": 0.296, "LAK": 0.351}, "added_resistance_fOhm_m2": {"r²SCAN": 0.573, "PBEsol": 0.55, "LAK": 0.577}, "added_as_percent_of_the_clean": {"r²SCAN": 169, "PBEsol": 186, "LAK": 164}, "agreement": "All 3 methods with a value have it raise the resistance, by 164% to 186%.", "in_r²SCAN": {"guest's_neighbours_within_1.25_times_its_shortest_bonds_A": {"Al": [2.73, 2.79, 2.79, 2.81, 2.81, 2.82, 2.82, 2.83, 2.84, 2.84], "Ti": [2.82, 2.82]}, "widening_over_the_clean_boundary_A": -0.27, "grains'_slide_from_the_start_A": 0.21, "largest_change_in_a_distance_under_3.5_A_from_the_start_A": 1.15, "guest's_Bader_charge_e": "left out, as the program doubted its basins"}, "notes_on_the_results": {"doubts": ["From its start at the searched site the grains slid by 0.2 Å, and neighbours' distances changed by up to 1.1 Å. So the boundary has changed its form, and the added resistance includes that.", "In r²SCAN and PBEsol and LAK this cell or the clean one lacks the second, refined self-consistent run, so their difference is less sure."]}}], "the_boundary": {"about": "In r²SCAN, for the clean boundary in the periodic bicrystal. A bond joins atoms within 3.41 Å. An atom is disturbed if its neighbours lie, as a root mean square, over a tenth of the shortest bond from their places in either grain.", "lattice_constants_A": [3.995, 3.995, 3.995], "energy_J_m2": 0.508, "excess_volume_A3_per_A2": 0.34, "repeat's_area_A2": 19.5, "the_boundary's_plane_is": "no mirror or glide plane", "disturbed_atoms_per_nm2": 30.7, "net_bonds_missing_per_nm2": 15.4, "shortest_distances_A": {"bicrystal": {"Al–Al": 2.7}, "bulk": {"Al–Al": 2.82}}}, "structure_at_5.12_guests_per_nm2": {"guest's_place_among_the_atoms_between_counted_from_0": 15, "repeat_in_the_plane_A": [[2.8246, 0.0, 0.0], [0.0, 6.9189, 0.0]], "lower_crystal": {"fills_the_heights_below_A": 3.567, "vectors_A": [[-2.8246, 0.0, 0.0], [0.0, -6.9189, 0.0], [1.4123, -2.3063, 0.8154]], "atoms_A": [["Al", 0.694, 3.145, 6.421]]}, "atoms_between_A": [["Al", 2.107, 3.157, 3.978], ["Al", 0.694, 0.857, 4.793], ["Al", 2.107, 5.479, 5.608], ["Al", 0.694, 3.169, 6.433], ["Al", 2.107, 0.868, 7.262], ["Al", 0.695, 5.488, 8.043], ["Al", 2.107, 3.181, 8.877], ["Al", 0.695, 0.884, 9.748], ["Al", 2.107, 5.502, 10.477], ["Al", 0.695, 3.196, 11.337], ["Al", 2.107, 0.935, 12.283], ["Al", 0.695, 5.524, 12.871], ["Al", 0.695, 2.682, 14.073], ["Al", 2.107, 4.914, 15.079], ["Al", 0.695, 0.317, 15.686], ["Ti", 2.108, 2.582, 16.499], ["Al", 0.695, 4.859, 17.427], ["Al", 2.107, 0.277, 18.142], ["Al", 0.695, 2.563, 18.941], ["Al", 2.107, 4.887, 19.859], ["Al", 0.695, 0.296, 20.61], ["Al", 2.107, 2.598, 21.428], ["Al", 0.695, 4.907, 22.292], ["Al", 2.107, 0.297, 23.066]], "upper_crystal": {"fills_the_heights_above_A": 23.473, "vectors_A": [[2.8246, 0.0, 0.0], [0.0, 6.9189, 0.0], [-1.4123, 2.3063, 0.8154]], "atoms_A": [["Al", 2.107, 4.882, 19.803]]}}, "run_times": ["r²SCAN relaxation between two leads, in our DFT code, 2 runs (42 atoms): 13 to 44 s each on 16 vCPUs (AMD EPYC, AMD EPYC 9755).", "r²SCAN relaxation of a bicrystal and its third vector, in our DFT code (128 atoms): 132 s on 32 vCPUs (AMD EPYC 9755).", "r²SCAN relaxation of a bicrystal and its third vector, in our DFT code (128 atoms): 8 s on one H100.", "r²SCAN relaxation between two leads, in our DFT code (168 atoms): 12 s on one H100.", "r²SCAN transmission in our DFT code, 2 runs (120 to 240 atoms): 60 to 139 s each on one H100.", "PBEsol transmission in our DFT code, 2 runs (120 to 240 atoms): 45 to 123 s each on one H100.", "LAK transmission in our DFT code, 2 runs (120 to 240 atoms): 102 to 230 s each on one H100.", "r²SCAN transmission in our DFT code, 2 runs (60 atoms): 408 to 561 s each on 16 vCPUs (Intel Xeon 6975P-C).", "PBEsol transmission in our DFT code, 2 runs (60 atoms): 419 to 444 s each on 16 vCPUs (AMD EPYC 9755, Intel Xeon 6975P-C).", "LAK transmission in our DFT code, 2 runs (60 atoms): 961 to 1,064 s each on 16 vCPUs (AMD EPYC 9755, Intel Xeon).", "r²SCAN relaxation of a bicrystal and its third vector, in our DFT code, 4 runs (32 to 64 atoms): 34 to 91 s each on 16 vCPUs (AMD EPYC 9755, Intel Xeon, Intel Xeon 6975P-C).", "r²SCAN relaxation between two leads, in our DFT code (84 atoms): 36 s on 32 vCPUs (AMD EPYC 9755)."]}